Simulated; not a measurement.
{"formula": "AuSeO4", "space_group": "P-1", "property": "effective masses", "method": {"name": "r²SCAN+rVV10 without spin–orbit coupling or phonons, as the bare bands' conductivity masses, averaged over each edge's carriers at 300 K", "program": "The DFT code and BoltzTraP2 26.3.1"}, "notes": ["A carrier's mass is the harmonic mean over directions.", "The distance to the next band is the least at one k-point, among the states within 0.1 eV of the edge.", "Spin–orbit coupling on its heavy atoms can change the masses markedly.", "Coordinates of k are in the reciprocal axes of the conventional cell."], "caution": "Some of these results are doubtful; see the notes after them.", "values": {"electron_mass_mₑ": 2.8, "electron_masses_by_direction_mₑ": {"at 27° from [1−11]": 1.2, "at 10° from [10−1]": 4.5, "at 16° from the normal to the ac plane": 42}, "electron_mass_within_layers_mₑ": 2.5, "electron_density_of_states_mass_mₑ": 6.3, "effective_density_of_conduction_states_at_300_K_per_cm3": 3.9e+20, "conduction_bottom_at": "zone-boundary point k = (0.5, 0, −0.5)", "distance_to_the_next_conduction_band_eV": 1.94, "hole_mass_mₑ": 4.1, "hole_masses_by_direction_mₑ": {"at 19° from a": 1.6, "at 14° from [110]": 12, "at 7° from the normal to the ab plane": 27}, "hole_mass_within_layers_mₑ": 3.4, "hole_density_of_states_mass_mₑ": 9.2, "effective_density_of_valence_states_at_300_K_per_cm3": 7.1e+20, "valence_top_at": "zone-boundary point k = (0.5, −0.5, 0)", "distance_to_the_next_valence_band_eV": 0.76}, "structure": {"cell": {"a": 4.874, "b": 5.095, "c": 8.093, "alpha": 91.05, "beta": 99.63, "gamma": 111.78}, "sites": [["Au", "1a", 0, 0, 0], ["Au", "1g", 0, 0.5, 0.5], ["Se", "2i", 0.4284, 0.047, 0.7422], ["O", "2i", 0.2059, 0.7073, 0.7356], ["O", "2i", 0.2014, 0.9048, 0.2142], ["O", "2i", 0.3829, 0.2122, 0.5798], ["O", "2i", 0.3863, 0.2019, 0.9202]], "relaxed_in": "r²SCAN+rVV10", "starting_structure": "a calculated one from the Alexandria database"}, "ground_state": {"method": "r²SCAN+rVV10", "program": "dft", "energy_above_hull_meV_per_atom": 110, "magnetic_order": "none"}, "notes_on_the_results": {"notes": ["HSE06 puts the valence top at zone-boundary point k = (−0.5, 0.5, 0.5), so the holes' masses may differ from these.", "The gap of these bands, 0.40 eV, is well under HSE06's with spin–orbit coupling, 0.98, so their edges may be other states than the real ones, or have other shapes.", "The remaining notes are on the crystal's structure and ground state.", "In r²SCAN+rVV10, a gap as narrow as this crystal's is often half the real one, or less."], "on_the_method": {"known_error": "We have no test on bands as narrow as its holes', whose masses depend strongly on the functional, and whose real carriers often hop as small polarons."}}, "run_times": {"this_property": ["r²SCAN+rVV10 single point with band energies, 5 runs (12 atoms, 144 k-points): from 10 s (bands at 264 k-points) to 21 s (bands at 320 k-points) on 16 vCPUs (AMD EPYC), summing to 74 s.", "BoltzTraP2, band interpolation and Boltzmann transport (12 atoms, 2 bands, 697 irreducible k-points): 10 s on 4 vCPUs (AMD EPYC).", "Together these used 20 vCPU-minutes."]}}